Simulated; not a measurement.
{"film": "organosilicate glass (SiCOH) with one methyl group to each Si", "guest": "Mg", "method": "Plane-wave PAW DFT in our DFT code, at Γ, in fixed periodic cells with one added atom of the guest. Many starts were proposed by a learned potential, and r²SCAN found every structure here, with a cutoff of 330 eV, coarse grids and a held total spin. Energies are single points at those structures, with a free spin and the program's search for lower electronic states, in r²SCAN, r²SCAN+rVV10 and PBEsol at 570 eV, and in HSE06 and DD-PBE0 at 510 eV. (The cutoffs are smooth, and the program's warnings quote their upper ends, 10% higher.) Another method may prefer another site, spin or path than r²SCAN's. DD-PBE0 is PBE0 with 1/ε∞ of exact exchange, here 0.47. A full shell with a wide gap was tested for a magnetic state only in r²SCAN. There is no spin–orbit coupling, and no thermal or zero-point term. A cell's highest filled and lowest empty Kohn–Sham levels are given where they lie at the guest, shifted for its images, which can put them outside the gap.", "cells": "The film is modelled by 5 periodic cells, with no surface, which were chosen from 12 for a low energy and a wide gap. Each was built from chosen groups, with no dangling bond, by Wooten, Winer and Weaire's bond switching on our own rough springs, at a chosen 1.3 g/cm³, so its chemistry is assumed, and a deposited film has more defects. The learned potential PET-MAD-S 1.6 then relaxed each, with or without a brief anneal, and kept whichever of 70 or more local disturbances lowered it, and r²SCAN+rVV10 relaxed it to zero stress. This record uses 3 of them.", "check_against_measurements": "We found no measured energy of solution or charge level to check these against. Ten ions' bonds in silica, two silicate glasses and As₂Se₃ were a mean of 3.7% from those in X-ray absorption, and mostly too long, which missed our mark of 3%. The measured ions have compensating charges nearby, which these lack, and six are in a glass of another composition.", "known_errors": "Cells scatter by a median 0.14 eV, and in 10 trials another seed's first search moved the stablest energy by a mean of 0.15 eV (each about 6% of a typical one), and at worst by 0.65 eV. In cells four times as large, 9 energies at charge +1 moved by a mean of 0.02 eV (about 1%), 16 at +2 by 0.10 eV (2%), and 10 at higher charges by 0.25 eV (5%), and at worst by 0.53 eV. About a tenth of charged sites have a potential that is centred away from the guest, and can be further off. VASP's r²SCAN, at the same structures, differed from 21 energies of solution by a mean of 0.04 eV (1.5%). A search twice as hard found a site over 0.1 eV lower for 16 of 81 charges, and ended that much higher for 3. Real films have rarer and deeper sites, and other defects, than a few small cells do, and their density may differ.", "film_alone": {"atoms_in_a_cell": {"Si": 22, "C": 22, "O": 33, "H": 66}, "density_g_per_cm3": 1.5, "r²SCAN_permittivity_at_Γ_as_a_median_of_three_cells": {"static": 3.07, "optical": 2.14}, "gap_at_Γ_eV": {"r²SCAN": 6.06, "r²SCAN+rVV10": 5.91, "PBEsol": 5.47, "HSE06": 6.88, "DD-PBE0": 9.55}}, "definitions": "An energy of solution is that of moving one atom from its own crystal (hcp Mg, relaxed in each semilocal method on a dense mesh), or from the vacuum, to the lowest site found in a cell. Any electrons go to or from the middle of that method's gap. A real contact sets another Fermi level, and each eV higher adds the charge × 1 eV, so a negative energy needn't mean that the metal dissolves. A charge is the whole cell's, and needn't be the guest's oxidation state. Its images are corrected by Kumagai and Oba's scheme. Charges from 0 to +2 were tried. A learned potential relaxed over 100 starts in a cell, in its voids and its bonds, and at each charge r²SCAN relaxed the lowest few and some others. The guest replaces no atom, so a slow reaction with the film could end lower. A charge has values only if r²SCAN leaves no loose electron, hole or spin in the film in at least half of the cells, though the film's own bonds may take up or give a pair of electrons. A level under 0 or over the gap lies in a band. Two of the film's atoms count as bonded up to 0.33 Å over their covalent radii's sum, unless both are Si, Ge, B or P and they share two or more N, O or C neighbours. A bond is listed as broken or made only if their distance also changes by over 0.5 Å, and a metal's contacts with metals, Si or Ge aren't listed.", "stablest_charge_at_mid-gap": {"r²SCAN": "+2", "r²SCAN+rVV10": "+2", "PBEsol": "+2", "HSE06": "+2", "DD-PBE0": "+2"}, "its_mean_energy_of_solution_eV": {"from_its_crystal": {"r²SCAN": 0.88, "r²SCAN+rVV10": 0.65, "PBEsol": 0.9}, "from_the_free_atom": {"r²SCAN": -0.83, "r²SCAN+rVV10": -1.17, "PBEsol": -0.81, "HSE06": -0.89, "DD-PBE0": -1.56}}, "mean_charge_levels_over_the_valence_edge_eV": {"r²SCAN": {"+2/0": 3.09}, "r²SCAN+rVV10": {"+2/0": 3.09}, "PBEsol": {"+2/0": 2.85}, "HSE06": {"+2/0": 3.73}, "DD-PBE0": {"+2/0": 5.36}}, "methods_agree_on": {"the_stablest_charge": true, "the_sign_from_its_crystal": true, "the_sign_from_the_free_atom": true}, "by_charge": {"0": {"mean_from_its_crystal_eV": {"r²SCAN": 1.0, "r²SCAN+rVV10": 0.92, "PBEsol": 1.15}, "mean_from_the_free_atom_eV": {"r²SCAN": -0.71, "r²SCAN+rVV10": -0.89, "PBEsol": -0.57, "HSE06": -0.32, "DD-PBE0": -0.38}, "r²SCAN_lowest_sites": {"cell 1": {"from_its_crystal_eV": 0.98, "film's_bonds_changed": {"broken": {"C–H": 1}}, "neighbours_Å": "H 1.74, C 2.13, O 2.16, O 2.22", "guest's_Bader_charge_e": 1.66, "cell's_moment_μB": 0, "highest_filled_level": {"over_the_film's_valence_edge_eV": 2.01, "share_on_the_guest": 0.09}, "atoms_within_3.6_Å_of_the_guest_xyz": "H 1.69 -0.26 -0.31; C -1.84 -0.91 -0.59; O -0.37 2.13 -0.09; O -0.22 0.86 2.03; H -1.62 -1.62 -1.40; H -2.56 -0.19 -0.98; Si -0.69 2.36 1.52; H 2.26 -0.81 2.03; Si -2.51 -1.78 0.83; O -1.29 -2.26 1.84; Si -0.12 3.05 -1.45; Si 0.54 0.26 3.40; H -1.05 1.44 -3.00"}, "cell 2": {"from_its_crystal_eV": 1.08, "film's_bonds_changed": {"broken": {"C–H": 1}}, "neighbours_Å": "H 1.74, C 2.12, O 2.18, O 2.35", "guest's_Bader_charge_e": 1.65, "cell's_moment_μB": 0, "highest_filled_level": {"over_the_film's_valence_edge_eV": 1.87, "share_on_the_guest": 0.09}, "atoms_within_3.6_Å_of_the_guest_xyz": "H 0.63 0.67 1.48; C -1.39 -1.47 -0.63; O 1.75 -0.02 -1.30; O -0.19 1.50 -1.81; H -1.83 -0.90 -1.47; H -0.80 -2.26 -1.10; Si 1.14 0.87 -2.58; H 1.13 -2.35 1.55; Si 3.30 0.06 -0.67; H 2.87 -0.71 1.63; Si -2.79 -2.17 0.27; H -2.66 2.33 -0.31"}, "cell 3": {"from_its_crystal_eV": 0.95, "film's_bonds_changed": {"broken": {"C–H": 1}}, "neighbours_Å": "H 1.74, C 2.15, O 2.22, O 2.29, O 2.30", "guest's_Bader_charge_e": 1.67, "cell's_moment_μB": 0, "highest_filled_level": {"over_the_film's_valence_edge_eV": 2.18, "share_on_the_guest": 0.08}, "atoms_within_3.6_Å_of_the_guest_xyz": "H 1.00 1.33 0.51; C -0.80 -0.66 -1.89; O 1.48 -1.65 0.14; O -0.40 -1.49 1.69; O -1.82 0.51 1.32; H -1.31 -1.62 -1.73; H -1.53 0.04 -2.29; Si 0.85 -2.50 1.38; Si -1.82 -0.87 2.21; H -1.14 2.73 -0.52; Si 0.54 -0.88 -3.09; H 3.16 0.46 -0.67; Si 2.56 -1.84 -1.10; Si -2.27 2.09 1.53; O 1.71 -1.91 -2.47; O 1.34 0.54 -3.28; C -2.13 2.89 -0.11"}}}, "+1": {"mean_from_its_crystal_eV": {"r²SCAN": 1.04, "r²SCAN+rVV10": 0.85, "PBEsol": 1.09}, "mean_from_the_free_atom_eV": {"r²SCAN": -0.67, "r²SCAN+rVV10": -0.97, "PBEsol": -0.63, "HSE06": -0.52, "DD-PBE0": -0.87}, "r²SCAN_lowest_sites": {"cell 1": {"from_its_crystal_eV": 0.82, "charge_correction_in_that_eV": 0.53, "film's_bonds_changed": "none", "neighbours_Å": "O 2.10, O 2.11, O 2.20, O 2.63", "guest's_Bader_charge_e": 1.09, "cell's_moment_μB": 1.0, "guest's_Hirshfeld_moment_μB": 0.58, "highest_filled_level": {"over_the_film's_valence_edge_eV": 2.7, "share_on_the_guest": 0.53}, "atoms_within_3.6_Å_of_the_guest_xyz": "O 1.15 1.58 0.77; O 0.92 -0.82 -1.71; O 0.98 -1.47 1.31; O 0.99 1.69 -1.75; O -0.08 -2.89 -0.59; Si 1.33 2.67 -0.49; Si 0.10 -2.87 1.03; Si 1.61 0.42 -2.58; H -2.11 -1.92 1.47; Si 0.64 -2.45 -1.98; Si 1.21 1.82 2.44; H -1.20 1.60 2.73; Si 2.10 -1.09 2.51; O 1.64 0.38 3.03; H -3.02 -1.28 -1.44"}, "cell 2": {"from_its_crystal_eV": 1.42, "charge_correction_in_that_eV": 0.55, "film's_bonds_changed": "none", "neighbours_Å": "O 2.08, O 2.12, H 2.31", "guest's_Bader_charge_e": 1.08, "cell's_moment_μB": 1.0, "guest's_Hirshfeld_moment_μB": 0.61, "highest_filled_level": {"over_the_film's_valence_edge_eV": 1.78, "share_on_the_guest": 0.53}, "lowest_empty_level": {"over_the_film's_valence_edge_eV": 3.6, "share_on_the_guest": 0.41}, "atoms_within_3.6_Å_of_the_guest_xyz": "O -0.41 0.85 -1.86; O 1.47 -0.68 -1.37; H -1.09 -1.96 0.54; H -2.08 -1.26 -0.80; C -1.75 -2.18 -0.31; Si 0.87 0.15 -2.69; H -0.04 2.88 1.15; Si 3.05 -0.65 -0.76; H -1.21 -2.79 -1.03; H -1.52 2.24 1.91; H 2.61 -1.48 1.53; O 3.24 0.90 -0.35; H -2.93 1.68 -0.38; Si -1.46 2.10 -2.31; H 0.83 -3.15 1.42; C -0.63 2.86 2.07"}, "cell 3": {"from_its_crystal_eV": 0.86, "charge_correction_in_that_eV": 0.54, "film's_bonds_changed": "none", "neighbours_Å": "O 2.16, O 2.16, O 2.21, O 2.23", "guest's_Bader_charge_e": 1.11, "cell's_moment_μB": 1.0, "guest's_Hirshfeld_moment_μB": 0.58, "highest_filled_level": {"over_the_film's_valence_edge_eV": 2.93, "share_on_the_guest": 0.52}, "atoms_within_3.6_Å_of_the_guest_xyz": "O 1.73 -0.20 1.28; O -1.81 -0.77 -0.90; O 0.23 -2.12 -0.56; O -0.55 -0.06 2.16; Si 1.00 0.22 2.71; Si -1.25 -2.28 -1.31; H -2.70 1.63 0.73; Si 3.14 -0.91 0.77; H 0.32 0.30 -3.36; H -2.34 2.29 -0.87; Si -3.27 0.03 -1.04; H 3.20 0.22 -1.40; C -3.06 1.69 -0.30; Si 1.53 -3.19 -0.51"}}}, "+2": {"mean_from_its_crystal_eV": {"r²SCAN": 0.88, "r²SCAN+rVV10": 0.65, "PBEsol": 0.9}, "mean_from_the_free_atom_eV": {"r²SCAN": -0.83, "r²SCAN+rVV10": -1.17, "PBEsol": -0.81, "HSE06": -0.89, "DD-PBE0": -1.56}, "r²SCAN_lowest_sites": {"cell 1": {"from_its_crystal_eV": 0.27, "charge_correction_in_that_eV": 2.11, "film's_bonds_changed": "none", "neighbours_Å": "O 2.08, O 2.08, O 2.10, O 2.14, O 2.16, O 2.66", "guest's_Bader_charge_e": 1.78, "cell's_moment_μB": 0, "atoms_within_3.6_Å_of_the_guest_xyz": "O 1.66 -1.24 -0.12; O 0.32 1.53 -1.38; O -1.47 0.00 1.50; O -1.01 -1.20 -1.45; O 0.83 0.69 1.87; O -2.17 1.01 -1.16; Si -0.56 0.61 2.77; Si -2.56 -0.56 -1.42; O 0.06 -2.84 1.07; Si -1.20 2.10 -1.88; Si 1.25 -2.87 -0.04; Si 3.09 -0.37 -0.36; O 2.74 0.60 -1.60; Si 1.83 1.87 -2.06; Si -2.84 -0.98 1.52; Si -0.28 -2.32 -2.50; O -3.26 -1.09 -0.06; O 3.27 0.51 0.98; Si 2.44 0.90 2.33"}, "cell 2": {"from_its_crystal_eV": 1.41, "charge_correction_in_that_eV": 2.1, "film's_bonds_changed": "none", "neighbours_Å": "O 2.02, O 2.08, O 2.09, O 2.10, H 2.24", "guest's_Bader_charge_e": 1.78, "cell's_moment_μB": 0, "atoms_within_3.6_Å_of_the_guest_xyz": "O -0.28 1.64 -1.15; O -1.31 -1.03 -1.24; O 2.06 0.02 -0.37; O 0.93 -1.13 1.50; H -1.50 0.70 1.51; H -0.09 1.83 1.63; C -1.15 1.73 1.36; Si 2.33 -1.35 0.57; Si -1.48 2.46 -0.32; O 0.15 0.05 -3.11; Si 0.44 1.60 -2.67; Si -2.56 -1.91 -0.49; O -3.01 -0.93 0.73; Si -1.09 -0.98 -2.94; H 1.09 -3.19 -0.48; Si 3.07 0.92 -1.41; H -1.68 2.26 2.14; Si 0.53 -1.67 3.08; O 2.03 1.70 -2.39; C 2.12 -2.85 -0.46"}, "cell 3": {"from_its_crystal_eV": 0.97, "charge_correction_in_that_eV": 2.15, "film's_bonds_changed": "none", "neighbours_Å": "O 1.97, O 2.00, O 2.00, O 2.03", "guest's_Bader_charge_e": 1.78, "cell's_moment_μB": 0, "atoms_within_3.6_Å_of_the_guest_xyz": "O -0.36 0.92 1.70; O -1.43 -0.14 -1.38; O 0.39 -1.70 -0.98; O 1.81 0.65 0.65; Si -0.99 -1.66 -1.94; Si 1.21 1.43 2.02; H -1.59 2.48 -0.09; O -2.79 0.19 1.47; O 2.82 -1.62 -0.10; Si -1.84 0.97 2.53; Si 3.27 -0.09 0.23; Si 1.93 -2.41 -1.20; Si -2.75 0.91 -1.64; C -2.16 2.54 -1.02"}}}}, "run_times": ["the guest's starting places, by geometry alone, 3 runs: 28 to 58 s each on 4 vCPUs (Intel Xeon).", "relaxations with a learned potential, and not DFT, 18 runs (144 atoms): 9 to 43 s each on one shared H100.", "relaxations at each charge, in r²SCAN at the searches' cutoff, in our DFT code, 3 runs (144 atoms): 963 to 1,478 s each on 8 vCPUs (AMD EPYC, AMD EPYC 9755).", "single points in r²SCAN, then r²SCAN+rVV10, then PBEsol, with the search for lower states, in our DFT code, 12 runs (143 to 144 atoms): 48 to 358 s each on 8 vCPUs (AMD EPYC, Intel Xeon).", "single points in HSE06, then DD-PBE0, with the search for lower states, in our DFT code, 3 runs (143 atoms): 13 to 17 s each on one H200.", "relaxations at each charge, in r²SCAN at the searches' cutoff, in our DFT code (144 atoms): 252 s on 4 vCPUs (Intel Xeon).", "single points in HSE06, then DD-PBE0, with the search for lower states, in our DFT code, 3 runs (144 atoms): 16 to 24 s each on one H100.", "relaxations of the film with the guest taken out, in r²SCAN at the searches' cutoff, in our DFT code, 3 runs (143 atoms): 967 to 1,184 s each on 4 vCPUs (Intel Xeon).", "single points in HSE06, then DD-PBE0, with the search for lower states, in our DFT code, 6 runs (144 atoms): 109 to 480 s each on 16 vCPUs (AMD EPYC, Intel Xeon).", "single points in r²SCAN, with the search for lower states, in our DFT code (143 atoms): 56 s on 8 vCPUs (AMD EPYC).", "the free atom in r²SCAN, in our DFT code (1 atoms): 39 s on 8 vCPUs (AMD EPYC).", "the free atom in r²SCAN+rVV10, in our DFT code (1 atoms): 51 s on 8 vCPUs (AMD EPYC).", "the free atom in PBEsol, in our DFT code (1 atoms): 7 s on 8 vCPUs (AMD EPYC).", "the free atom in HSE06, in our DFT code (1 atoms): 27 s on 8 vCPUs (AMD EPYC).", "the free atom in DD-PBE0, in our DFT code (1 atoms): 28 s on 8 vCPUs (AMD EPYC).", "the guest's own crystal, relaxed in r²SCAN, in our DFT code (2 atoms): 18 s on 8 vCPUs (AMD EPYC).", "the guest's own crystal, relaxed in r²SCAN+rVV10, in our DFT code (2 atoms): 13 s on 8 vCPUs (AMD EPYC).", "the guest's own crystal, relaxed in PBEsol, in our DFT code (2 atoms): 9 s on 8 vCPUs (AMD EPYC)."]}